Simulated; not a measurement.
{"formula": "Zn5SeS4", "space_group": "I-4m2", "property": "point defect", "of": {"defect": "interstitial H"}, "method": {"name": "DD-RSH-CAM supercell at one k-point, with the atoms held where r²SCAN left them after a search in PBEsol, and corrected for its size", "program": "VASP 6.6.1, with our DFT code for the band gap and the permittivities, and pydefect 0.10.1 for the correction", "known_error": "Hydrogen's levels were 0.13 eV from measured ones on average in eight semiconductors, though in wide gaps it came out deep where a shallow state is also seen."}, "notes": ["VASP then ran DD-RSH-CAM on four of the defect's structures and on the perfect cell, with the atoms held. Those are the states that were stable in r²SCAN or might become so, and the hybrid hasn't tested any other charge. The valence-band top is the perfect cell's highest level, moved by r²SCAN's step from its k-point to the true top, and the gap of 3.7 eV is DD-RSH-CAM's by our DFT code. DD-RSH-CAM's share of exact exchange falls from 100% at short range to 18% at long range, which is the inverse of the crystal's electronic permittivity, and is half way between at 0.4 Å.", "Only its likeliest places were calculated, so a lower one may have been missed. Only the nearest neighbours are listed, so longer bonds may be left out.", "The remaining notes are on the crystal's structure and ground state.", "The gap in r²SCAN is typically 20 to 30% too narrow, by our tests."], "structure": {"cell": {"a": 3.851, "c": 27.201}, "sites": [["Zn", "2a", 0, 0, 0], ["Zn", "4e", 0, 0, 0.1957], ["Zn", "4e", 0, 0, 0.4022], ["Se", "2c", 0, 0.5, 0.25], ["S", "4f", 0, 0.5, 0.0489], ["S", "4f", 0, 0.5, 0.6468]], "relaxed_in": "r²SCAN", "starting_structure": "a calculated one from the Materials Project"}, "values": {"host_band_gap_eV": 3.71, "stable_charges": [1, -1], "transition_levels": [{"charges": "+1/-1", "above_valence_band_eV": 2.38, "below_conduction_band_eV": 1.32}]}, "ground_state": {"method": "r²SCAN", "program": "our DFT code", "energy_above_hull_meV_per_atom": 6, "magnetic_order": "none"}, "notes_on_the_results": {"notes": ["Charges from +1 to −1 were calculated, in a supercell of 90 atoms whose images lie 11.6 Å apart. There, at one mean-value k-point, away from Γ, VASP relaxed 13 defect structures with PBEsol, and then, with r²SCAN, the best at each charge that the defect held. A relaxation stops, often at its first step in the second functional, once it is predicted to gain under 4 meV more in the first or 8 meV in the second, and that gain is counted. One that runs out of steps may have up to 50 meV left. The size correction (after Kumagai and Oba) uses a static permittivity of 8.7.", "As the Fermi level rises through the gap, the defect's charge goes from +1 to −1. (+1/−1) lies 2.38 eV above the valence-band top and 1.32 eV below the conduction-band bottom. It takes more than one electron at once (negative U), and there the charge 0 lies 0.57 eV higher.", "Counting from the valence-band top, the study from r²SCAN's energies, in HSE06's gap of 3.0 eV, has (+1/−1) at 1.88 eV. That puts (+1/−1) 1.16 eV below HSE06's conduction-band bottom.", "At a charge of +1, it has 1 S at 1.35 Å, and one Zn atom has moved 0.8 Å away from it. At a charge of −1, it has 2 Zn at 1.77 Å."]}, "run_times": {"this_property": ["Our DFT code, r²SCAN DFPT permittivity and Born charges with their ground state (10 atoms, 81 k-points, further k-points of its own for the field's response): 19 s on 16 vCPUs (AMD EPYC).", "Our DFT code, RPA@r²SCAN dielectric matrix at one q-point with its ground state (10 atoms, 9 k-points, 841 empty bands, 150 eV screening cutoff): 36 s on 16 vCPUs (AMD EPYC).", "Our DFT code, DD-RSH-CAM single point (10 atoms, 49 k-points): 44 s on 16 vCPUs (AMD EPYC).", "Our DFT code, r²SCAN single point (10 atoms, 49 k-points): 9 s on 4 vCPUs (AMD EPYC).", "Our DFT code, HSE06 single point (10 atoms, 49 k-points): 41 s on 16 vCPUs (AMD EPYC).", "Our DFT code, r²SCAN single point with band energies (10 atoms, 144 k-points, bands at 4 k-points): 14 s on 4 vCPUs (AMD EPYC).", "Our DFT code, r²SCAN DFPT Γ-point phonons, permittivity and Born charges with their ground state (10 atoms, 81 k-points, further k-points of its own for the field's response): 33 s on 16 vCPUs (AMD EPYC).", "pydefect, finite-size charge corrections, 19 runs: 2 to 4 s each on 4 vCPUs, summing to 45 s.", "Its runs, timed or not, include those on the perfect crystal, and the semilocal search for the defect's structures."]}}